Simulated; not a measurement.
{"formula": "La3GaSi3", "space_group": "Imm2", "property": "band gap", "method": {"name": "HSE06, without phonons or spin–orbit coupling", "program": "dft", "known_error": "In our tests HSE06 closed several narrow gaps, of up to 0.3 eV, and an optical one of 0.75 eV. A zero can also be false where the real crystal has a lower symmetry."}, "notes": ["The remaining notes are on the crystal's structure and ground state.", "r²SCAN can give a metal moments that are too large, or that the real one lacks, and can choose the wrong order."], "caution": "The crystal's structure or ground state is in some doubt; see the notes after the results.", "values": {"band_gap_eV": 0.0, "sizes_of_the_largest_moments_within_atomic_spheres_μB": {"La": 0.15}}, "structure": {"cell": {"a": 4.059, "b": 4.54, "c": 18.639}, "sites": [["La", "2a", 0, 0, 0], ["La", "2a", 0, 0, 0.3698], ["La", "2b", 0, 0.5, 0.6822], ["Ga", "2b", 0, 0.5, 0.2491], ["Si", "2a", 0, 0, 0.5466], ["Si", "2a", 0, 0, 0.8231], ["Si", "2b", 0, 0.5, 0.1185]], "relaxed_in": "r²SCAN", "starting_structure": "a calculated one from the Alexandria database"}, "ground_state": {"method": "r²SCAN", "program": "dft", "energy_above_hull_meV_per_atom": 7, "band_gap_eV": 0.0, "magnetic_order": "ferromagnetic", "kind_of_order_is_decided_in_this_method": false}, "notes_on_the_results": {"notes": ["Neither spin has a gap at the Fermi level in HSE06.", "The remaining notes are on the crystal's structure and ground state.", "The magnetic order is undecided, since the lowest states are too close to rank with confidence."]}, "run_times": {"this_property": ["HSE06 single point with band energies (7 atoms, 144 k-points, bands at 12 k-points, spin-polarised): 80 s on 16 vCPUs (AMD EPYC)."]}}